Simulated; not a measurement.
{"formula": "Cs2MnF5", "space_group": "P4/mmm", "property": "magnetic ordering temperature, exchange couplings and magnons", "method": {"name": "r²SCAN+U (U = 1.7 eV on Mn) fit to collinear orders' energies, with a classical Monte Carlo", "program": "The DFT code and UppASD 6.0.2", "known_error": "On oxides and fluorides with a U it was mostly too low, and came within a quarter of the measured ordering temperature for 7 of 9 in our first test but only 1 of 11 in a second, where it gave 0.1 to 2 times the measured one, and it was far too high for a ferromagnetic iodide."}, "notes": ["The couplings are from the energies of collinear orders, with the relaxed crystal held. 14 runs were made, in cells of up to 32 atoms. The k-meshes have 16 to 36 points.", "The magnons are from linear spin-wave theory without anisotropy.", "The Curie–Weiss temperature is much rougher than an ordering temperature, and can have the wrong sign where couplings compete.", "A coupling's neighbours are the number of such pairs that an atom of its first site has, on average.", "With the same couplings, quantum spins S would have mean-field and Curie–Weiss temperatures (S + 1)/S times as large as these classical ones.", "With a U the couplings and magnons may still be too strong. Classical spins order too low, which can hide that in the temperature.", "The remaining notes are on the crystal's structure and ground state.", "In our tests on five chlorides and bromides, the gap in r²SCAN with a U was up to 1.5 eV too narrow. We have tested no fluoride, whose gap may be several eV too narrow.", "r²SCAN+U can choose the wrong magnetic order, or give one to a crystal that really has none."], "caution": "Some of these results are doubtful; see the notes after them.", "values": {"neel_temperature_K": null, "mean_field_temperature_K": 145, "curie_weiss_temperature_K": -147, "model_keeps_the_order": true, "magnon_bandwidth_meV": 19, "fastest_magnon_speed_km_per_s": 12, "slowest_magnon_speed_km_per_s": 0.45, "mean_spins_with_what_they_induce_μB": {"Mn": 4.0}, "chief_couplings": [{"pair": "Mn–Mn", "distance_Å": 4.27, "neighbours": 2, "spins": "opposed", "J_meV": -18.8}, {"pair": "Mn–Mn", "distance_Å": 6.38, "neighbours": 4, "spins": "opposed", "J_meV": -0.01}, {"pair": "Mn–Mn", "distance_Å": 7.68, "neighbours": 8, "spins": "parallel", "J_meV": 0.0}, {"pair": "Mn–Mn", "distance_Å": 8.54, "neighbours": 2, "spins": "parallel", "J_meV": -0.14}]}, "measured": ["Measured on Cs2MnF5 (phase not stated): Curie-Weiss temperature -345 K (magnetic susceptibility)."], "structure": {"cell": {"a": 6.382, "c": 4.268}, "sites": [["Cs", "2e", 0, 0.5, 0.5], ["Mn", "1a", 0, 0, 0], ["F", "1b", 0, 0, 0.5], ["F", "4j", 0.2068, 0.2068, 0]], "relaxed_in": "r²SCAN+U (U = 1.7 eV on Mn)", "starting_structure": "a calculated one from the Materials Project"}, "ground_state": {"method": "r²SCAN+U", "program": "dft", "energy_above_hull_meV_per_atom": 0, "magnetic_order": "antiferromagnetic"}, "notes_on_the_results": {"notes": ["They are fitted to E = −Σ J e·e over pairs of unit vectors, so a positive J favours parallel spins. There are 4 couplings, out to 8.5 Å, which take in those of longer bonds. The fit misses the energies by 0.00 meV per spin, where those energies span 38 meV per spin.", "All of one atom's couplings add up to: Mn +37.4 meV. In such a sum each counts as positive where it favours this order. In the model, parallel spins lie 38 meV per spin above this order, with the structure held.", "In the model this order is stable against every small turn, so no spiral, canting or other order lies lower.", "In a classical Monte Carlo (UppASD) it orders at 8.1 K, against 145 K in mean field. Its couplings of over a twentieth of the strongest join the spins only into chains. The Monte Carlo's figure then rests on what little holds the order together, and on the shape of the sample that was simulated, so it isn't given as a value. Whether and where the real crystal orders would also depend on quantum fluctuations and on the anisotropy, which is left out.", "The remaining notes are on the crystal's structure and ground state.", "An estimate puts this formula's other structure higher. It rests on a stored DFT result in the DFT code's r²SCAN+U+rVV10, shifted by a fit to the scale of the DFT code's r²SCAN+U. Only the shift depends on a structure that a learned potential relaxed."]}, "run_times": {"this_property": ["r²SCAN+U single point, 12 runs (spin-polarised): from 11 s (16 atoms, 3×3×3 k-mesh) to 42 s (32 atoms, 16 k-points) on 4 vCPUs (AMD EPYC), summing to 4.4 min.", "r²SCAN+U single point, 2 runs (32 atoms, 18 k-points, spin-polarised): 16 to 35 s each on 16 vCPUs.", "UppASD, classical Heisenberg Monte Carlo temperature scan with the model's ground state and spin waves (2 spins and 16 couplings per cell, supercells of some thousands of spins): 26 s on 16 vCPUs (AMD EPYC).", "Together these used 38 vCPU-minutes."]}}